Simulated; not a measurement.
{"series": "Guests in Rh, on the host's site", "what_changes": "the guest", "about": "These values are gathered from the members' own records, and the series may have further members that aren't given here. A pair of members is compared in the methods that have both. The methods disagree on it if two put it in opposite orders, each by more than any stated margin, and it's otherwise too close to tell if one is within that margin. Signs are counted likewise. A percentage is null where the mean size is within the margin. Agreement between methods doesn't show that they're right.", "quantities": [{"quantity": "the solution energy from the guest's element, with the replaced atom going to its own pure element, in eV", "methods_and_checks": ["Calculated in the DFT code at 0 K, at r²SCAN's structures, which began from a learned potential's search. The other methods are single points. These solution energies haven't been checked against measurements."], "members": [{"member": "Li", "r²SCAN": -0.17, "PBEsol": 0.03, "RPBE": -0.17, "optB86b-vdW": -0.06}, {"member": "Be", "r²SCAN": -0.4, "PBEsol": -0.32, "RPBE": -0.39, "optB86b-vdW": -0.31}, {"member": "Al", "r²SCAN": -2.0, "PBEsol": -1.81, "RPBE": -1.85, "optB86b-vdW": -1.82}, {"member": "Si", "r²SCAN": -1.44, "PBEsol": -1.48, "RPBE": -1.3, "optB86b-vdW": -1.27}, {"member": "K", "r²SCAN": 4.35, "PBEsol": 4.68, "RPBE": 4.57, "optB86b-vdW": 4.26}, {"member": "Ca", "r²SCAN": 0.37, "PBEsol": 0.65, "RPBE": 0.56, "optB86b-vdW": 0.33}, {"member": "Sc", "r²SCAN": -2.31, "PBEsol": -2.0, "RPBE": -2.03, "optB86b-vdW": -2.17}, {"member": "Ti", "r²SCAN": -2.63, "PBEsol": -2.4, "RPBE": -2.36, "optB86b-vdW": -2.45}, {"member": "Co", "r²SCAN": 0.2, "PBEsol": 0.34, "RPBE": 0.24, "optB86b-vdW": 0.31}, {"member": "Ni", "r²SCAN": 0.25, "PBEsol": 0.27, "RPBE": 0.22, "optB86b-vdW": 0.26}, {"member": "Cu", "r²SCAN": 0.33, "PBEsol": 0.4, "RPBE": 0.3, "optB86b-vdW": 0.36}, {"member": "Y", "r²SCAN": -1.05, "PBEsol": -0.74, "RPBE": -0.91, "optB86b-vdW": -1.0}, {"member": "Mo", "r²SCAN": -1.02, "PBEsol": -0.98, "RPBE": -0.94, "optB86b-vdW": -0.99}, {"member": "Ru", "r²SCAN": 0.04, "PBEsol": 0.04, "RPBE": 0.06, "optB86b-vdW": 0.05}, {"member": "Ag", "r²SCAN": 1.12, "PBEsol": 1.1, "RPBE": 1.07, "optB86b-vdW": 1.06}, {"member": "Cd", "r²SCAN": 0.36, "PBEsol": 0.51, "RPBE": 0.47, "optB86b-vdW": 0.44}, {"member": "Sb", "r²SCAN": -0.57, "PBEsol": -0.46, "RPBE": -0.45, "optB86b-vdW": -0.4}, {"member": "La", "r²SCAN": 0.39, "PBEsol": 0.71, "RPBE": 0.39, "optB86b-vdW": 0.41}, {"member": "Hf", "r²SCAN": -2.61, "PBEsol": -2.32, "RPBE": -2.36, "optB86b-vdW": -2.44}, {"member": "W", "r²SCAN": -1.12, "PBEsol": -1.1, "RPBE": -1.07, "optB86b-vdW": -1.11}, {"member": "Os", "r²SCAN": 0.06, "PBEsol": 0.04, "RPBE": 0.07, "optB86b-vdW": 0.04}, {"member": "Ir", "r²SCAN": -0.09, "PBEsol": -0.09, "RPBE": -0.07, "optB86b-vdW": -0.09}, {"member": "Bi", "r²SCAN": 0.88, "PBEsol": 0.96, "RPBE": 0.9, "optB86b-vdW": 0.93}], "agreement": {"margin": 0.05, "PBEsol against r²SCAN": {"on_each_member's_sign": {"agree": 20, "disagree": 0, "too_close_to_tell": 3}, "on_each_pair's_order": {"agree": 241, "disagree": 1, "too_close_to_tell": 11}, "mean_difference": 0.134, "mean_absolute_difference_as_percent_of_the_mean_size": 13.7, "mean_absolute_difference_in_changes_between_members_as_percent_of_their_mean_size": 9.4}, "RPBE against r²SCAN": {"on_each_member's_sign": {"agree": 22, "disagree": 0, "too_close_to_tell": 1}, "on_each_pair's_order": {"agree": 244, "disagree": 0, "too_close_to_tell": 9}, "mean_difference": 0.0874, "mean_absolute_difference_as_percent_of_the_mean_size": 9.4, "mean_absolute_difference_in_changes_between_members_as_percent_of_their_mean_size": 7.4}, "optB86b-vdW against r²SCAN": {"on_each_member's_sign": {"agree": 21, "disagree": 0, "too_close_to_tell": 2}, "on_each_pair's_order": {"agree": 240, "disagree": 0, "too_close_to_tell": 13}, "mean_difference": 0.0609, "mean_absolute_difference_as_percent_of_the_mean_size": 7.7, "mean_absolute_difference_in_changes_between_members_as_percent_of_their_mean_size": 6.0}}}, {"quantity": "the migration barrier of the guest and a vacancy as a pair, along the easiest direction, in eV", "methods_and_checks": ["Calculated in the DFT code at 0 K, at r²SCAN's structures, which began from a learned potential's search. The other methods are single points. In metals, solutes' activation energies by vacancies were on average 6% off the measured ones, and their differences 74%. That misses our mark for the differences."], "members": [{"member": "Li", "r²SCAN": 1.64, "PBEsol": 1.78, "RPBE": 1.52, "optB86b-vdW": 1.62}, {"member": "Be", "r²SCAN": 1.17, "PBEsol": 1.37, "RPBE": 1.08, "optB86b-vdW": 1.19}, {"member": "Al", "r²SCAN": 1.63, "PBEsol": 1.84, "RPBE": 1.5, "optB86b-vdW": 1.66}, {"member": "Si", "r²SCAN": 1.15, "PBEsol": 1.37, "RPBE": 1.04, "optB86b-vdW": 1.21}, {"member": "K", "r²SCAN": 1.94, "PBEsol": 2.12, "RPBE": 1.8, "optB86b-vdW": 1.93}, {"member": "Ca", "r²SCAN": 1.8, "PBEsol": 1.99, "RPBE": 1.67, "optB86b-vdW": 1.82}, {"member": "Sc", "r²SCAN": 1.79, "PBEsol": 1.98, "RPBE": 1.64, "optB86b-vdW": 1.81}, {"member": "Ti", "r²SCAN": 1.84, "PBEsol": 2.01, "RPBE": 1.69, "optB86b-vdW": 1.83}, {"member": "Co", "r²SCAN": 1.6, "PBEsol": 1.78, "RPBE": 1.49, "optB86b-vdW": 1.61}, {"member": "Ni", "r²SCAN": 1.63, "PBEsol": 1.81, "RPBE": 1.51, "optB86b-vdW": 1.63}, {"member": "Cu", "r²SCAN": 1.65, "PBEsol": 1.84, "RPBE": 1.54, "optB86b-vdW": 1.67}, {"member": "Y", "r²SCAN": 1.8, "PBEsol": 1.98, "RPBE": 1.65, "optB86b-vdW": 1.81}, {"member": "Mo", "note": "Its own record lists a doubt.", "r²SCAN": 2.04, "PBEsol": 2.11, "RPBE": 1.87, "optB86b-vdW": 2.0}, {"member": "Ru", "r²SCAN": 2.08, "PBEsol": 2.38, "RPBE": 2.01, "optB86b-vdW": 2.2}, {"member": "Rh (the host's own)", "r²SCAN": 1.88, "PBEsol": 2.09, "RPBE": 1.73, "optB86b-vdW": 1.9}, {"member": "Ag", "r²SCAN": 1.83, "PBEsol": 2.04, "RPBE": 1.7, "optB86b-vdW": 1.87}, {"member": "Cd", "r²SCAN": 1.85, "PBEsol": 2.05, "RPBE": 1.71, "optB86b-vdW": 1.88}, {"member": "Sb", "r²SCAN": 1.97, "PBEsol": 2.12, "RPBE": 1.8, "optB86b-vdW": 1.97}, {"member": "La", "r²SCAN": 2.05, "PBEsol": 2.21, "RPBE": 1.86, "optB86b-vdW": 2.01}, {"member": "Hf", "r²SCAN": 1.81, "PBEsol": 2.0, "RPBE": 1.66, "optB86b-vdW": 1.83}, {"member": "W", "r²SCAN": 2.27, "PBEsol": 2.29, "RPBE": 2.1, "optB86b-vdW": 2.2}, {"member": "Os", "r²SCAN": 2.58, "PBEsol": 2.78, "RPBE": 2.42, "optB86b-vdW": 2.57}, {"member": "Ir", "r²SCAN": 2.29, "PBEsol": 2.48, "RPBE": 2.11, "optB86b-vdW": 2.27}, {"member": "Bi", "r²SCAN": 1.98, "PBEsol": 2.14, "RPBE": 1.82, "optB86b-vdW": 1.99}], "agreement": {"margin": 0.05, "PBEsol against r²SCAN": {"on_each_member's_sign": {"agree": 24, "disagree": 0}, "on_each_pair's_order": {"agree": 227, "disagree": 1, "too_close_to_tell": 48}, "mean_difference": 0.179, "mean_absolute_difference_as_percent_of_the_mean_size": 9.7, "mean_absolute_difference_in_changes_between_members_as_percent_of_their_mean_size": 14.6}, "RPBE against r²SCAN": {"on_each_member's_sign": {"agree": 24, "disagree": 0}, "on_each_pair's_order": {"agree": 233, "disagree": 0, "too_close_to_tell": 43}, "mean_difference": -0.14, "mean_absolute_difference_as_percent_of_the_mean_size": 7.6, "mean_absolute_difference_in_changes_between_members_as_percent_of_their_mean_size": 9.6}, "optB86b-vdW against r²SCAN": {"on_each_member's_sign": {"agree": 24, "disagree": 0}, "on_each_pair's_order": {"agree": 228, "disagree": 0, "too_close_to_tell": 48}, "mean_difference": 0.00875, "mean_absolute_difference_as_percent_of_the_mean_size": 1.5, "mean_absolute_difference_in_changes_between_members_as_percent_of_their_mean_size": 11.4}}}, {"quantity": "the activation energy with equilibrium vacancies, in eV", "methods_and_checks": ["Calculated in the DFT code at 0 K, at r²SCAN's structures, which began from a learned potential's search. The other methods are single points. In metals, solutes' activation energies by vacancies were on average 6% off the measured ones, and their differences 74%. That misses our mark for the differences."], "members": [{"member": "Li", "r²SCAN": 3.48, "PBEsol": 3.94, "RPBE": 3.24, "optB86b-vdW": 3.65}, {"member": "Be", "r²SCAN": 3.03, "PBEsol": 3.51, "RPBE": 2.8, "optB86b-vdW": 3.21}, {"member": "Al", "r²SCAN": 3.49, "PBEsol": 3.94, "RPBE": 3.22, "optB86b-vdW": 3.64}, {"member": "Si", "r²SCAN": 2.88, "PBEsol": 3.35, "RPBE": 2.63, "optB86b-vdW": 3.08}, {"member": "K", "r²SCAN": 2.88, "PBEsol": 3.35, "RPBE": 2.65, "optB86b-vdW": 3.1}, {"member": "Ca", "r²SCAN": 3.17, "PBEsol": 3.63, "RPBE": 2.91, "optB86b-vdW": 3.38}, {"member": "Sc", "r²SCAN": 3.52, "PBEsol": 3.98, "RPBE": 3.25, "optB86b-vdW": 3.71}, {"member": "Ti", "r²SCAN": 3.74, "PBEsol": 4.21, "RPBE": 3.46, "optB86b-vdW": 3.91}, {"member": "Co", "r²SCAN": 3.46, "PBEsol": 3.92, "RPBE": 3.22, "optB86b-vdW": 3.63}, {"member": "Ni", "r²SCAN": 3.46, "PBEsol": 3.92, "RPBE": 3.21, "optB86b-vdW": 3.63}, {"member": "Cu", "r²SCAN": 3.46, "PBEsol": 3.95, "RPBE": 3.26, "optB86b-vdW": 3.67}, {"member": "Y", "r²SCAN": 3.14, "PBEsol": 3.59, "RPBE": 2.91, "optB86b-vdW": 3.34}, {"member": "Mo", "note": "Its own record lists a doubt.", "r²SCAN": 3.94, "PBEsol": 4.33, "RPBE": 3.67, "optB86b-vdW": 4.09}, {"member": "Ru", "r²SCAN": 3.93, "PBEsol": 4.55, "RPBE": 3.76, "optB86b-vdW": 4.24}, {"member": "Rh (the host's own)", "r²SCAN": 3.72, "PBEsol": 4.26, "RPBE": 3.49, "optB86b-vdW": 3.95}, {"member": "Ag", "r²SCAN": 3.48, "PBEsol": 3.98, "RPBE": 3.25, "optB86b-vdW": 3.7}, {"member": "Cd", "r²SCAN": 3.45, "PBEsol": 3.91, "RPBE": 3.19, "optB86b-vdW": 3.64}, {"member": "Sb", "r²SCAN": 3.38, "PBEsol": 3.76, "RPBE": 3.11, "optB86b-vdW": 3.53}, {"member": "La", "r²SCAN": 2.7, "PBEsol": 3.13, "RPBE": 2.52, "optB86b-vdW": 2.91}, {"member": "Hf", "r²SCAN": 3.56, "PBEsol": 4.01, "RPBE": 3.29, "optB86b-vdW": 3.73}, {"member": "W", "r²SCAN": 4.18, "PBEsol": 4.5, "RPBE": 3.89, "optB86b-vdW": 4.29}, {"member": "Os", "r²SCAN": 4.41, "PBEsol": 4.92, "RPBE": 4.15, "optB86b-vdW": 4.59}, {"member": "Ir", "r²SCAN": 4.1, "PBEsol": 4.61, "RPBE": 3.83, "optB86b-vdW": 4.28}, {"member": "Bi", "r²SCAN": 3.2, "PBEsol": 3.57, "RPBE": 2.94, "optB86b-vdW": 3.35}], "agreement": {"margin": 0.05, "PBEsol against r²SCAN": {"on_each_member's_sign": {"agree": 24, "disagree": 0}, "on_each_pair's_order": {"agree": 241, "disagree": 1, "too_close_to_tell": 34}, "mean_difference": 0.461, "mean_absolute_difference_as_percent_of_the_mean_size": 13.2, "mean_absolute_difference_in_changes_between_members_as_percent_of_their_mean_size": 13.0}, "RPBE against r²SCAN": {"on_each_member's_sign": {"agree": 24, "disagree": 0}, "on_each_pair's_order": {"agree": 239, "disagree": 0, "too_close_to_tell": 37}, "mean_difference": -0.246, "mean_absolute_difference_as_percent_of_the_mean_size": 7.1, "mean_absolute_difference_in_changes_between_members_as_percent_of_their_mean_size": 6.8}, "optB86b-vdW against r²SCAN": {"on_each_member's_sign": {"agree": 24, "disagree": 0}, "on_each_pair's_order": {"agree": 240, "disagree": 0, "too_close_to_tell": 36}, "mean_difference": 0.187, "mean_absolute_difference_as_percent_of_the_mean_size": 5.4, "mean_absolute_difference_in_changes_between_members_as_percent_of_their_mean_size": 8.5}}}, {"quantity": "the binding energy of the lowest pair of the guest and a vacancy, positive where they attract, in eV", "methods_and_checks": ["Calculated in the DFT code at 0 K, at r²SCAN's structures, which began from a learned potential's search. The other methods are single points. In metals, solutes' activation energies by vacancies were on average 6% off the measured ones, and their differences 74%. That misses our mark for the differences."], "members": [{"member": "Li", "r²SCAN": 0.0, "PBEsol": 0.01, "RPBE": 0.04, "optB86b-vdW": 0.02}, {"member": "Be", "r²SCAN": -0.01, "PBEsol": 0.02, "RPBE": 0.03, "optB86b-vdW": 0.02}, {"member": "Al", "r²SCAN": -0.01, "PBEsol": 0.08, "RPBE": 0.04, "optB86b-vdW": 0.06}, {"member": "Si", "r²SCAN": 0.11, "PBEsol": 0.19, "RPBE": 0.16, "optB86b-vdW": 0.18}, {"member": "K", "r²SCAN": 0.9, "PBEsol": 0.94, "RPBE": 0.91, "optB86b-vdW": 0.88}, {"member": "Ca", "r²SCAN": 0.47, "PBEsol": 0.53, "RPBE": 0.51, "optB86b-vdW": 0.48}, {"member": "Sc", "r²SCAN": 0.12, "PBEsol": 0.16, "RPBE": 0.15, "optB86b-vdW": 0.14}, {"member": "Ti", "r²SCAN": -0.05, "PBEsol": -0.03, "RPBE": -0.01, "optB86b-vdW": -0.03}, {"member": "Co", "r²SCAN": -0.01, "PBEsol": 0.03, "RPBE": 0.03, "optB86b-vdW": 0.02}, {"member": "Ni", "r²SCAN": 0.01, "PBEsol": 0.05, "RPBE": 0.05, "optB86b-vdW": 0.05}, {"member": "Cu", "r²SCAN": 0.03, "PBEsol": 0.05, "RPBE": 0.04, "optB86b-vdW": 0.04}, {"member": "Y", "r²SCAN": 0.5, "PBEsol": 0.56, "RPBE": 0.5, "optB86b-vdW": 0.51}, {"member": "Mo", "note": "Its own record lists a doubt.", "r²SCAN": -0.06, "PBEsol": -0.06, "RPBE": -0.05, "optB86b-vdW": -0.05}, {"member": "Ru", "r²SCAN": 0.0, "PBEsol": 0.0, "RPBE": 0.0, "optB86b-vdW": 0.0}, {"member": "Ag", "r²SCAN": 0.2, "PBEsol": 0.23, "RPBE": 0.21, "optB86b-vdW": 0.21}, {"member": "Cd", "r²SCAN": 0.24, "PBEsol": 0.31, "RPBE": 0.28, "optB86b-vdW": 0.28}, {"member": "Sb", "r²SCAN": 0.43, "PBEsol": 0.53, "RPBE": 0.45, "optB86b-vdW": 0.49}, {"member": "La", "r²SCAN": 1.19, "PBEsol": 1.25, "RPBE": 1.1, "optB86b-vdW": 1.15}, {"member": "Hf", "r²SCAN": 0.1, "PBEsol": 0.16, "RPBE": 0.13, "optB86b-vdW": 0.14}, {"member": "W", "r²SCAN": -0.06, "PBEsol": -0.04, "RPBE": -0.03, "optB86b-vdW": -0.04}, {"member": "Os", "r²SCAN": 0.02, "PBEsol": 0.03, "RPBE": 0.03, "optB86b-vdW": 0.02}, {"member": "Ir", "r²SCAN": 0.03, "PBEsol": 0.04, "RPBE": 0.03, "optB86b-vdW": 0.03}, {"member": "Bi", "r²SCAN": 0.63, "PBEsol": 0.73, "RPBE": 0.63, "optB86b-vdW": 0.68}], "agreement": {"margin": 0.05, "PBEsol against r²SCAN": {"on_each_member's_sign": {"agree": 12, "disagree": 0, "too_close_to_tell": 11}, "on_each_pair's_order": {"agree": 193, "disagree": 0, "too_close_to_tell": 60}, "mean_difference": 0.043, "mean_absolute_difference_as_percent_of_the_mean_size": 19.1, "mean_absolute_difference_in_changes_between_members_as_percent_of_their_mean_size": 10.7}, "RPBE against r²SCAN": {"on_each_member's_sign": {"agree": 11, "disagree": 0, "too_close_to_tell": 12}, "on_each_pair's_order": {"agree": 190, "disagree": 0, "too_close_to_tell": 63}, "mean_difference": 0.0196, "mean_absolute_difference_as_percent_of_the_mean_size": 12.2, "mean_absolute_difference_in_changes_between_members_as_percent_of_their_mean_size": 8.5}, "optB86b-vdW against r²SCAN": {"on_each_member's_sign": {"agree": 11, "disagree": 0, "too_close_to_tell": 12}, "on_each_pair's_order": {"agree": 192, "disagree": 0, "too_close_to_tell": 61}, "mean_difference": 0.0217, "mean_absolute_difference_as_percent_of_the_mean_size": 12.0, "mean_absolute_difference_in_changes_between_members_as_percent_of_their_mean_size": 9.1}}}]}